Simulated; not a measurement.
{"material": "amorphous Ge₀.₉Ga₀.₁O₁.₉₅ on monolayer WSe₂", "family": "amorphous insulators on monolayer channels", "design": {"channel": "WSe2", "host": "Ge", "guest": "Ga", "share": 0.1, "nitrogen": 0}, "what": "one periodic stack of amorphous Ge₀.₉Ga₀.₁O₁.₉₅ and monolayer WSe₂, with two interfaces", "formula": "Ga4W12Ge40H8O90Se24", "method": "A stack is periodic, with one perfect trigonal prismatic sheet of 12 formula units between the two faces of a film of the insulator. The film was melted and quenched alone by the learned potential PET-MAD, with every mass set to 25 u, and four hydrogens on each face, which extra anions balance (two H₂O in an oxide). Restraints kept it within 21 Å, the anions apart, and each hydrogen on an anion near its face. That potential, with D3's dispersion, laid the sheet on the film and set the stack's height. Then r²SCAN+rVV10 relaxed its atoms for up to about eight steps at Γ, and r²SCAN at one other k-point lined up the sheet and the film's middle by the potentials at their atoms. The insulator's edges are medians over 6 cells of the glass alone, which PET-MAD quenched and r²SCAN relaxed. They are from PBE0 with 1/ε∞ of exact exchange, in one snapshot of PET-MAD's zero-point and 300 K vibrations. The sheet is cut from the 2H crystal, as r²SCAN+rVV10 relaxes that. Its edges are the free sheet's in HSE06, each moved as spin–orbit coupling moves r²SCAN's. The code is our DFT code, but for the crystal, the spin–orbit shifts and the glass's ε∞, which are VASP's.", "check_against_measurements": {"summary": "This method failed its check, against 20 barriers for holes by photoemission on MoS₂ and WS₂ of one or more layers. A change of insulator was 1.31 eV off (root mean square), where 0.5 was allowed and predicting no change gives 1.28. The values were 1.0 eV off, and the worst, one each of TiO₂ and ZnO, 2.5 eV. Three changes of channel on silica were 0.95 eV off, against 0.57. Six conduction edges by internal photoemission were from 0.4 eV too low to 1.4 eV too high. These figures are from before hydrogen was tethered to the anions in the melt. The channel's gap, which the barrier for electrons subtracts, is unchecked, as are the density, the permittivity and the bonds.", "properties": {}}, "caveats": ["The barriers rest on the dipoles of the film's faces, which the potential and the assumed amount of hydrogen set, and the standard errors leave that out. The potential feels no long-range field, and nothing keeps a film unpolarised. So a stack's barriers are for the film's middle, between faces whose own can differ by 2 eV. An insulator that is grown on a sheet may meet it quite differently, and its screening of the sheet's gap isn't included.", "A stack has a gap if r²SCAN gives it over 0.3 eV at its one k-point. The others are averaged in, and the mean is unsound if they are the majority.", "By our own rule, a cell is partly crystallised if its cations' strongest Bragg peak is over half a perfect crystal's. Glassy ones have 0.15 to 0.4 of it, and some lie between.", "The hybrid's gaps of these glasses can miss those of real films by about 2 eV either way. Silica's is 9.9 eV against a measured 8.9 (Afanas'ev and Stesmans, 2000).", "The quick quench leaves defects in some films, such as molecules of water, or silicon with under four anions."], "this_stack": {"electron_barrier_ev": -0.883, "hole_barrier_ev": 5.747, "r2scan_gap_at_one_k_point_ev": 0.71}, "mean_of_all_stacks": {"electron_barrier_ev": -0.31, "hole_barrier_ev": 5.174, "percent_with_a_gap": 93.75}, "partly_crystallised": false, "strongest_bragg_peak_of_the_cations": 0.178, "closest_pair_across_without_hydrogen": {"atoms": "Se–O", "angstrom": 2.93}, "hydrogens_on_no_anion": 0, "quench_ps": 15.0, "structure_from_learned_potential": {"lattice_angstrom": [[11.424, 0.0, 0.0], [-5.712, 9.894, 0.0], [0.0, 0.0, 26.207]], "sites_fractional": [["W", 0.1691, 0.6776, 0.0559], ["Se", 0.8364, 0.3448, 0.9932], ["Se", 0.8346, 0.3441, 0.1199], ["W", 0.3344, 0.0111, 0.0559], ["Se", 0.001, 0.6776, 0.9934], ["Se", 0.0031, 0.6785, 0.119], ["W", 0.1685, 0.1769, 0.0561], ["Se", 0.8348, 0.8443, 0.9926], ["Se", 0.8338, 0.8434, 0.1199], ["W", 0.336, 0.5106, 0.0565], ["Se", 0.0012, 0.1774, 0.9932], ["Se", 0.0015, 0.177, 0.1196], ["W", 0.502, 0.8441, 0.0562], ["Se", 0.169, 0.5094, 0.9936], ["Se", 0.1697, 0.5122, 0.1198], ["W", 0.5019, 0.3434, 0.0557], ["Se", 0.1676, 0.0105, 0.9924], ["Se", 0.1685, 0.011, 0.1198], ["W", 0.6682, 0.6772, 0.0561], ["Se", 0.3351, 0.3439, 0.9925], ["Se", 0.3366, 0.3437, 0.119], ["W", 0.8343, 0.0099, 0.0564], ["Se", 0.5015, 0.677, 0.9927], ["Se", 0.502, 0.6779, 0.1199], ["W", 0.6683, 0.1776, 0.0561], ["Se", 0.3351, 0.8439, 0.9924], ["Se", 0.3353, 0.8447, 0.119], ["W", 0.8346, 0.5105, 0.0564], ["Se", 0.5016, 0.1769, 0.9927], ["Se", 0.5016, 0.1772, 0.1196], ["W", 0.0011, 0.8449, 0.0563], ["Se", 0.669, 0.5104, 0.9924], ["Se", 0.6675, 0.5104, 0.1195], ["W", 0.0022, 0.3444, 0.0568], ["Se", 0.6686, 0.0114, 0.9927], ["Se", 0.6675, 0.0105, 0.1198], ["O", 0.0393, 0.0643, 0.8613], ["O", 0.0666, 0.2901, 0.6784], ["Ge", 0.1604, 0.3901, 0.2774], ["Ge", 0.518, 0.1539, 0.7642], ["O", 0.2823, 0.9746, 0.5422], ["O", 0.0425, 0.553, 0.526], ["O", 0.7806, 0.133, 0.5018], ["Ge", 0.7275, 0.4851, 0.4508], ["O", 0.7593, 0.6052, 0.7863], ["O", 0.8707, 0.5083, 0.4213], ["Ge", 0.6247, 0.3818, 0.5611], ["O", 0.0747, 0.9485, 0.61], ["O", 0.4838, 0.2332, 0.54], ["Ge", 0.0994, 0.2232, 0.8311], ["O", 0.7204, 0.7766, 0.3629], ["Ga", 0.4668, 0.7022, 0.5044], ["Ge", 0.866, 0.5582, 0.6637], ["Ge", 0.8292, 0.2671, 0.2949], ["O", 0.1046, 0.0035, 0.2983], ["O", 0.4411, 0.5371, 0.6493], ["O", 0.5671, 0.7272, 0.74], ["O", 0.7105, 0.7655, 0.6217], ["Ge", 0.232, 0.4584, 0.4421], ["Ge", 0.118, 0.948, 0.5457], ["Ge", 0.092, 0.8669, 0.3347], ["O", 0.7964, 0.4391, 0.7145], ["O", 0.665, 0.2139, 0.8985], ["O", 0.9379, 0.7785, 0.8627], ["Ge", 0.8881, 0.6274, 0.829], ["O", 0.8019, 0.2134, 0.6725], ["O", 0.886, 0.9875, 0.6952], ["O", 0.7372, 0.5695, 0.3154], ["O", 0.295, 0.3491, 0.4288], ["O", 0.2324, 0.9339, 0.6934], ["O", 0.2947, 0.8338, 0.8466], ["O", 0.7378, 0.6433, 0.4518], ["O", 0.7192, 0.2801, 0.2521], ["Ge", 0.1047, 0.8392, 0.6501], ["O", 0.255, 0.9209, 0.3572], ["O", 0.967, 0.7249, 0.6865], ["O", 0.9915, 0.5042, 0.6515], ["O", 0.3464, 0.1017, 0.4468], ["O", 0.6696, 0.3464, 0.6217], ["O", 0.1562, 0.3884, 0.5024], ["O", 0.9169, 0.4659, 0.3169], ["Ge", 0.6435, 0.9941, 0.4724], ["Ge", 0.4149, 0.0865, 0.5038], ["O", 0.5039, 0.3524, 0.8657], ["O", 0.1053, 0.0746, 0.5119], ["O", 0.9247, 0.0626, 0.3418], ["Ge", 0.0244, 0.1437, 0.7137], ["O", 0.8223, 0.4941, 0.8718], ["O", 0.9358, 0.301, 0.5814], ["Ge", 0.6122, 0.7439, 0.8053], ["Ge", 0.8848, 0.5881, 0.2891], ["O", 0.834, 0.0259, 0.5946], ["Ge", 0.76, 0.9225, 0.6487], ["O", 0.2693, 0.317, 0.8134], ["O", 0.8489, 0.5456, 0.2242], ["Ge", 0.6502, 0.1977, 0.6495], ["O", 0.5651, 0.3698, 0.4285], ["O", 0.4187, 0.6953, 0.568], ["Ga", 0.4186, 0.7027, 0.2801], ["O", 0.3774, 0.2229, 0.3534], ["O", 0.5074, 0.5843, 0.8331], ["O", 0.6342, 0.1099, 0.5913], ["O", 0.2361, 0.5696, 0.8143], ["O", 0.4072, 0.8564, 0.7489], ["Ge", 0.3436, 0.5984, 0.6211], ["O", 0.9953, 0.174, 0.7765], ["O", 0.5387, 0.8239, 0.8403], ["O", 0.5616, 0.6721, 0.2708], ["O", 0.0099, 0.7853, 0.5197], ["O", 0.0635, 0.3172, 0.874], ["O", 0.5821, 0.5067, 0.5727], ["O", 0.0552, 0.9273, 0.774], ["O", 0.743, 0.4301, 0.512], ["O", 0.473, 0.8254, 0.3355], ["O", 0.9896, 0.1881, 0.4382], ["Ge", 0.5814, 0.9918, 0.3431], ["O", 0.8788, 0.9236, 0.4465], ["O", 0.3713, 0.6185, 0.4508], ["O", 0.973, 0.7853, 0.3833], ["O", 0.3387, 0.6984, 0.67], ["O", 0.9821, 0.2973, 0.2674], ["O", 0.1768, 0.1451, 0.7076], ["O", 0.8597, 0.2686, 0.367], ["O", 0.6942, 0.0158, 0.4055], ["Ge", 0.0863, 0.4385, 0.5489], ["O", 0.2189, 0.3641, 0.2188], ["O", 0.5305, 0.1388, 0.6978], ["Ge", 0.3698, 0.0803, 0.3823], ["O", 0.141, 0.7491, 0.6041], ["O", 0.1348, 0.0739, 0.398], ["Ge", 0.446, 0.8898, 0.8134], ["Ge", 0.6726, 0.4677, 0.7436], ["Ge", 0.005, 0.6612, 0.5611], ["O", 0.1265, 0.477, 0.4003], ["Ge", 0.1007, 0.124, 0.3379], ["Ga", 0.6577, 0.3414, 0.8611], ["O", 0.4003, 0.7831, 0.2235], ["Ge", 0.0398, 0.0668, 0.4517], ["O", 0.6925, 0.5577, 0.6793], ["O", 0.1878, 0.294, 0.3246], ["Ge", 0.4827, 0.7974, 0.7066], ["O", 0.5537, 0.0645, 0.8103], ["Ge", 0.4332, 0.3682, 0.3923], ["O", 0.4862, 0.513, 0.3567], ["Ge", 0.9524, 0.9136, 0.8262], ["O", 0.7179, 0.084, 0.303], ["O", 0.784, 0.8648, 0.8107], ["O", 0.2478, 0.5565, 0.294], ["Ge", 0.6269, 0.6355, 0.3231], ["O", 0.1802, 0.4706, 0.6049], ["Ge", 0.9623, 0.3431, 0.6537], ["Ge", 0.8289, 0.7781, 0.4102], ["O", 0.4973, 0.9983, 0.4842], ["Ge", 0.8694, 0.1281, 0.389], ["Ge", 0.4457, 0.4117, 0.8168], ["Ge", 0.1655, 0.6644, 0.8385], ["Ge", 0.7886, 0.1342, 0.5678], ["O", 0.3499, 0.1064, 0.7772], ["Ga", 0.9646, 0.4536, 0.3855], ["O", 0.6425, 0.314, 0.7869], ["O", 0.0949, 0.5997, 0.8984], ["Ge", 0.6075, 0.5922, 0.6312], ["O", 0.8543, 0.5897, 0.5965], ["O", 0.5273, 0.0957, 0.3699], ["O", 0.4994, 0.4143, 0.7527], ["Ge", 0.204, 0.027, 0.7396], ["O", 0.6137, 0.9242, 0.6695], ["O", 0.0405, 0.7387, 0.289], ["O", 0.628, 0.8443, 0.4918], ["O", 0.0337, 0.6431, 0.7988], ["H", 0.3156, 0.781, 0.2261], ["H", 0.7632, 0.3668, 0.2345], ["H", 0.1493, 0.2811, 0.2039], ["H", 0.9265, 0.5995, 0.2026], ["H", 0.6323, 0.1349, 0.8773], ["H", 0.9972, 0.5396, 0.8955], ["H", 0.3228, 0.5917, 0.8292], ["H", 0.1153, 0.4113, 0.8639]]}, "structure_after_r2scan": {"lattice_angstrom": [[11.424, 0.0, 0.0], [-5.712, 9.894, 0.0], [0.0, 0.0, 26.207]], "sites_fractional": [["W", 0.1732, 0.6547, 0.0545], ["Se", 0.8413, 0.322, 0.992], ["Se", 0.8391, 0.322, 0.1192], ["W", 0.3382, 0.9878, 0.0549], ["Se", 0.0054, 0.655, 0.9914], ["Se", 0.0068, 0.6556, 0.1178], ["W", 0.1729, 0.1546, 0.0552], ["Se", 0.8387, 0.8222, 0.9912], ["Se", 0.8384, 0.8204, 0.1189], ["W", 0.3399, 0.4882, 0.0553], ["Se", 0.0052, 0.1545, 0.9923], ["Se", 0.006, 0.1545, 0.1192], ["W", 0.5064, 0.8218, 0.055], ["Se", 0.1732, 0.4872, 0.9917], ["Se", 0.1741, 0.4902, 0.1191], ["W", 0.5056, 0.3207, 0.0546], ["Se", 0.1721, 0.9884, 0.9909], ["Se", 0.1723, 0.9878, 0.1189], ["W", 0.6723, 0.6545, 0.0548], ["Se", 0.3387, 0.3212, 0.9911], ["Se", 0.3408, 0.3214, 0.1185], ["W", 0.8382, 0.9875, 0.0556], ["Se", 0.5058, 0.6548, 0.9912], ["Se", 0.5064, 0.6553, 0.119], ["W", 0.6729, 0.1551, 0.0552], ["Se", 0.3397, 0.8216, 0.9909], ["Se", 0.3389, 0.8216, 0.118], ["W", 0.8387, 0.4877, 0.055], ["Se", 0.5052, 0.1536, 0.9916], ["Se", 0.5053, 0.1543, 0.1188], ["W", 0.0055, 0.8225, 0.0548], ["Se", 0.6725, 0.4874, 0.9909], ["Se", 0.6711, 0.4872, 0.1183], ["W", 0.0069, 0.3224, 0.0559], ["Se", 0.6731, 0.9891, 0.9912], ["Se", 0.6716, 0.9881, 0.1192], ["O", 0.0668, 0.0737, 0.8571], ["O", 0.0647, 0.2986, 0.6791], ["Ge", 0.1573, 0.3925, 0.2761], ["Ge", 0.5111, 0.1591, 0.7673], ["O", 0.2796, 0.9807, 0.5421], ["O", 0.0421, 0.5576, 0.5267], ["O", 0.7773, 0.1418, 0.5039], ["Ge", 0.73, 0.4888, 0.4507], ["O", 0.7637, 0.6161, 0.7834], ["O", 0.8776, 0.5125, 0.4251], ["Ge", 0.6222, 0.3873, 0.5614], ["O", 0.0709, 0.9511, 0.6097], ["O", 0.4805, 0.2404, 0.5393], ["Ge", 0.1063, 0.2336, 0.8332], ["O", 0.7204, 0.7842, 0.364], ["Ga", 0.464, 0.7133, 0.5071], ["Ge", 0.8618, 0.5637, 0.6644], ["Ge", 0.8269, 0.2724, 0.2959], ["O", 0.1062, 0.014, 0.2997], ["O", 0.4423, 0.5481, 0.65], ["O", 0.5707, 0.7377, 0.7433], ["O", 0.7169, 0.7734, 0.6219], ["Ge", 0.2302, 0.462, 0.4439], ["Ge", 0.1146, 0.9525, 0.5454], ["Ge", 0.0895, 0.8739, 0.3344], ["O", 0.789, 0.4409, 0.7138], ["O", 0.6839, 0.2311, 0.8975], ["O", 0.9484, 0.7869, 0.86], ["Ge", 0.8909, 0.6351, 0.8262], ["O", 0.798, 0.2186, 0.6736], ["O", 0.8842, 0.9982, 0.6965], ["O", 0.7378, 0.5768, 0.3191], ["O", 0.3012, 0.3584, 0.4331], ["O", 0.2325, 0.9406, 0.692], ["O", 0.2831, 0.8217, 0.8437], ["O", 0.7372, 0.6453, 0.4511], ["O", 0.7078, 0.2833, 0.2582], ["Ge", 0.1027, 0.8433, 0.6498], ["O", 0.2515, 0.9257, 0.3578], ["O", 0.9638, 0.7311, 0.686], ["O", 0.9896, 0.5112, 0.6533], ["O", 0.3468, 0.1072, 0.4464], ["O", 0.6647, 0.351, 0.6221], ["O", 0.1487, 0.3876, 0.5032], ["O", 0.9187, 0.4762, 0.3177], ["Ge", 0.6434, 0.0025, 0.4733], ["Ge", 0.4129, 0.0923, 0.5038], ["O", 0.5001, 0.3535, 0.865], ["O", 0.1032, 0.0801, 0.5122], ["O", 0.9237, 0.0668, 0.3432], ["Ge", 0.0256, 0.1526, 0.7145], ["O", 0.8261, 0.5023, 0.8686], ["O", 0.9341, 0.3082, 0.5835], ["Ge", 0.6205, 0.7599, 0.8086], ["Ge", 0.8815, 0.5941, 0.2889], ["O", 0.8319, 0.033, 0.5955], ["Ge", 0.7596, 0.9286, 0.6495], ["O", 0.2735, 0.3621, 0.8173], ["O", 0.8381, 0.5458, 0.2255], ["Ge", 0.6458, 0.2046, 0.6519], ["O", 0.5683, 0.3712, 0.4282], ["O", 0.4255, 0.7123, 0.5718], ["Ga", 0.4159, 0.7097, 0.282], ["O", 0.3752, 0.23, 0.3544], ["O", 0.5358, 0.6031, 0.8387], ["O", 0.6305, 0.116, 0.5936], ["O", 0.2585, 0.6031, 0.7889], ["O", 0.4229, 0.8829, 0.7493], ["Ge", 0.3437, 0.6104, 0.6234], ["O", 0.0057, 0.1892, 0.7772], ["O", 0.5491, 0.8437, 0.8416], ["O", 0.5557, 0.6732, 0.2731], ["O", 0.0088, 0.7887, 0.5197], ["O", 0.0436, 0.2958, 0.8786], ["O", 0.58, 0.5127, 0.5731], ["O", 0.048, 0.9312, 0.7683], ["O", 0.7415, 0.4349, 0.5128], ["O", 0.4764, 0.8238, 0.3413], ["O", 0.9826, 0.1908, 0.4392], ["Ge", 0.5768, 0.9928, 0.3425], ["O", 0.8767, 0.9245, 0.4491], ["O", 0.3616, 0.6249, 0.4558], ["O", 0.9749, 0.7938, 0.3846], ["O", 0.3374, 0.705, 0.6739], ["O", 0.9779, 0.302, 0.2677], ["O", 0.1767, 0.1531, 0.7052], ["O", 0.8594, 0.2773, 0.3677], ["O", 0.6926, 0.0245, 0.4071], ["Ge", 0.0849, 0.4429, 0.5502], ["O", 0.2148, 0.3519, 0.2209], ["O", 0.5271, 0.1477, 0.7001], ["Ge", 0.3678, 0.0854, 0.3816], ["O", 0.1398, 0.7525, 0.6044], ["O", 0.1342, 0.0838, 0.3995], ["Ge", 0.4426, 0.8944, 0.8159], ["Ge", 0.6684, 0.4729, 0.7446], ["Ge", 0.0032, 0.665, 0.5614], ["O", 0.1283, 0.4797, 0.4001], ["Ge", 0.1009, 0.1337, 0.3392], ["Ga", 0.6589, 0.3501, 0.8628], ["O", 0.4236, 0.8288, 0.2356], ["Ge", 0.0349, 0.0711, 0.4523], ["O", 0.6894, 0.5626, 0.6791], ["O", 0.1827, 0.3046, 0.328], ["Ge", 0.4837, 0.8042, 0.7099], ["O", 0.535, 0.0714, 0.8171], ["Ge", 0.4348, 0.3738, 0.3944], ["O", 0.4879, 0.5214, 0.361], ["Ge", 0.9607, 0.9224, 0.8249], ["O", 0.7197, 0.0884, 0.306], ["O", 0.7931, 0.881, 0.8123], ["O", 0.2441, 0.5615, 0.2898], ["Ge", 0.6254, 0.6412, 0.3249], ["O", 0.183, 0.4814, 0.6052], ["Ge", 0.958, 0.3497, 0.6558], ["Ge", 0.8284, 0.783, 0.4106], ["O", 0.4949, 0.0023, 0.4862], ["Ge", 0.866, 0.1345, 0.3886], ["Ge", 0.4518, 0.4311, 0.8199], ["Ge", 0.1645, 0.6532, 0.8268], ["Ge", 0.785, 0.1415, 0.57], ["O", 0.3432, 0.1186, 0.7764], ["Ga", 0.9688, 0.463, 0.3847], ["O", 0.6383, 0.321, 0.7869], ["O", 0.0969, 0.5541, 0.8819], ["Ge", 0.6075, 0.6009, 0.6313], ["O", 0.8522, 0.5924, 0.5966], ["O", 0.5241, 0.0991, 0.3684], ["O", 0.498, 0.4294, 0.7547], ["Ge", 0.2016, 0.0336, 0.7376], ["O", 0.6106, 0.9247, 0.669], ["O", 0.0349, 0.7469, 0.2886], ["O", 0.6261, 0.8521, 0.493], ["O", 0.0299, 0.6463, 0.7925], ["H", 0.3398, 0.7977, 0.2174], ["H", 0.7469, 0.3643, 0.237], ["H", 0.1407, 0.277, 0.2031], ["H", 0.9122, 0.595, 0.2016], ["H", 0.6351, 0.1417, 0.8831], ["H", 0.9996, 0.5219, 0.8849], ["H", 0.2523, 0.5171, 0.7978], ["H", 0.0804, 0.3936, 0.8782]]}, "definitions": "The barrier for holes is the channel's valence edge less the insulator's, and that for electrons is the insulator's conduction edge less the channel's. By our own rule, the glass's valence edge passes over one filled level for every 20 anions, which in oxides usually puts it 0.2 to 0.7 eV under the highest, and with nitrogen can put it further. Its conduction edge passes over up to as many empty levels that are spread over fewer than ten atoms.", "run_times": ["r²SCAN and HSE06 on the channel in our DFT code, 2 runs (3 to 12 atoms): 24 to 45 s each on 16 vCPUs (AMD EPYC, Intel Xeon).", "melt, quench and vibrations of the glass with PET-MAD, 6 runs (115 atoms): 2,161 to 2,364 s each on 4 vCPUs (AMD EPYC).", "r²SCAN relaxation of the glass in our DFT code, 6 runs (115 atoms): 174 to 769 s each on 16 vCPUs (AMD EPYC, Intel Xeon).", "levels of the glass in our DFT code, once with HSE06 and twice with dielectric-dependent PBE0, 6 runs (115 atoms): 509 to 985 s each on 16 vCPUs (AMD EPYC, Intel Xeon).", "melt and quench of the film with PET-MAD, 16 runs (142 atoms): 1,406 to 2,376 s each on 4 vCPUs (AMD EPYC, Intel Xeon).", "relaxation of the sheet on the film with PET-MAD and D3, 16 runs (178 atoms): 425 to 786 s each on 4 vCPUs (AMD EPYC).", "r²SCAN+rVV10 relaxation of the stack in our DFT code, 16 runs (178 atoms): 83 to 462 s each on 16 vCPUs (AMD EPYC, Intel Xeon)."]}